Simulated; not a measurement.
{"formula": "KPuO4", "space_group": "C2/c", "property": "magnetic ground state among collinear orders", "method": {"name": "r²SCAN+U (U = 1 eV on Pu)", "program": "dft", "known_error": "Our tests don't give its error for the magnetic order of a compound of Np or Pu, and it can choose the wrong order, or give one to a crystal that really has none."}, "notes": ["The moments are spins alone, and a site's is that within a sphere whose radius is about 0.4 of its atom's shortest bond.", "A label such as O1 counts that element's sites, in the structure's order.", "The values with spin–orbit coupling rest on a further run, with no atom moved and the spins started along c. All the others leave it out. A small change in an actinide's spin doesn't show that the coupling matters little.", "The moments on plutonium are the spins alone, without the orbital moment, which opposes the spin and is usually as large or larger. The real moments on plutonium, and their order, may be quite different, or they may vanish.", "With spin–orbit coupling a gap in r²SCAN+U is usually too narrow, so it needn't be nearer the real one than the gap without."], "caution": "Some of these results are doubtful; see the notes after them.", "values": {"magnetic_order": "antiferromagnetic", "kind_of_order_is_decided_in_this_method": true, "net_moment_μB_per_formula_unit": 0.0, "site_moments_μB": {"Pu": [1.0, -1.0], "O1": [0.05, -0.05], "O2": [0.06, -0.06]}, "with_spin_orbit": {"sizes_of_spin_moments_μB": {"Pu": 0.92}}, "without_it_on_the_same_k_points": {"sizes_of_spin_moments_μB": {"Pu": 1.0}}, "list_of_orders": [{"order": "the ground state's order (spins opposed in all of the Pu–Pu pairs at 4.02 Å, all at 6.08 Å and none at 6.76 Å)", "energy_meV_per_magnetic_atom": -8.3}, {"order": "spins opposed in all of the Pu–Pu pairs at 4.02 Å, none at 6.08 Å and all at 6.76 Å", "energy_meV_per_magnetic_atom": -8.2}, {"order": "spins opposed in half of the Pu–Pu pairs at 4.02 Å, all at 6.08 Å and half at 6.76 Å", "energy_meV_per_magnetic_atom": -4.6}, {"order": "spins opposed in half of the Pu–Pu pairs at 4.02 Å, none at 6.08 Å and half at 6.76 Å", "energy_meV_per_magnetic_atom": -4.5}, {"order": "parallel spins", "energy_meV_per_magnetic_atom": 0}]}, "structure": {"cell": {"a": 12.386, "b": 5.398, "c": 5.968, "beta": 106.25}, "sites": [["K", "4e", 0, 0.2037, 0.25], ["Pu", "4c", 0.25, 0.25, 0], ["O", "8f", 0.1121, 0.385, 0.9296], ["O", "8f", 0.1926, -0.0149, 0.1595]], "relaxed_in": "r²SCAN+U (U = 1 eV on Pu)", "starting_structure": "a calculated one from the Alexandria database"}, "ground_state": {"method": "r²SCAN+U", "program": "dft", "energy_above_hull_meV_per_atom": 54}, "notes_on_the_results": {"notes": ["By their coarse meshes of k-points, the list's energies can be several meV off.", "Spins are opposed in all of the Pu–Pu pairs at 4.02 Å and in none at 5.40 Å. The spins form alternating (001) layers, 2.9 Å apart.", "This is the lowest state found from ten collinear starts. The list's distances and energies, per Pu, are from rougher runs with fewer k-points, on the structure relaxed from parallel spins. With the full k-points, and relaxed only where that promised a gain, this state lies 8.3 meV per Pu below parallel spins. Relaxing this order promised next to no gain, so its structure is the one to which the parallel start relaxed. The list leaves out further states, from −4.2 up.", "The electrons with a U may settle in several states, and this is the lowest that a search found in this cell."]}}